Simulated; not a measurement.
{"formula": "TlFe2Br6", "space_group": "C2", "property": "magnetic ground state among collinear orders", "method": {"name": "r²SCAN+U+rVV10 (U = 2.5 eV on Fe)", "program": "dft", "known_error": "On oxides and halides with a U in our tests, it told rightly whether a magnet has a net moment or is an antiferromagnet in 158 of 184, missed measured ordered moments by 0.3 μB on average, and gave an order to 10 of 11 that really have none. Its competing phases and elements may have used any of our builds. Put on one zero, their energies agreed within 0.13 meV per atom in nine of ten, but about one magnetic run in fifty ended in another state."}, "notes": ["The moments are spins alone, and a site's is that within a sphere whose radius is about 0.4 of its atom's shortest bond.", "A label such as Fe1 counts that element's sites, in the structure's order.", "The values with spin–orbit coupling rest on a further run, with no atom moved and the spins started along c. All the others leave it out.", "In our tests on five chlorides and bromides, the gap in r²SCAN with a U was up to 1.5 eV too narrow.", "With a U, an order of the d orbitals can distort a crystal far more than it really does."], "caution": "Some of these results are doubtful; see the notes after them.", "values": {"magnetic_order": "antiferromagnetic", "kind_of_order_is_decided_in_this_method": true, "net_moment_μB_per_formula_unit": 0.0, "site_moments_μB": {"Fe1": [3.86, -3.86], "Fe2": [3.47, -3.47], "Br2": [0.15, -0.15], "Br1": [0.04, -0.04], "Br3": [0.03, -0.03], "Br4": [0.13, -0.13], "Br6": [0.09, -0.09], "Br5": [0.1, -0.1]}, "with_spin_orbit": {"sizes_of_spin_moments_μB": {"Fe": {"from": 3.47, "to": 3.85}, "Br": {"from": 0.03, "to": 0.15}}}, "without_it_on_the_same_k_points": {"sizes_of_spin_moments_μB": {"Fe": {"from": 3.47, "to": 3.86}, "Br": {"from": 0.03, "to": 0.15}}}, "list_of_orders": [{"order": "the ground state's order (spins opposed in all of the Fe1–Fe2 pairs at 3.90 Å, all at 4.08 Å, all of the Fe1–Fe1 pairs at 5.24 Å and all of the Fe1–Fe2 pairs at 5.81 Å)", "energy_meV_per_magnetic_atom": -22}, {"order": "spins opposed in all of the Fe1–Fe2 pairs at 3.90 Å, all at 4.08 Å, none of the Fe1–Fe1 pairs at 5.24 Å and all of the Fe1–Fe2 pairs at 5.81 Å", "energy_meV_per_magnetic_atom": -19.3}, {"order": "spins opposed in all of the Fe1–Fe2 pairs at 3.90 Å, all at 4.08 Å, all of the Fe1–Fe1 pairs at 5.24 Å and none of the Fe1–Fe2 pairs at 5.81 Å", "energy_meV_per_magnetic_atom": -19.2}, {"order": "parallel spins", "energy_meV_per_magnetic_atom": 0}]}, "structure": {"cell": {"a": 13.581, "b": 13.98, "c": 6.585, "beta": 98.45}, "sites": [["Tl", "2a", 0, 0, 0], ["Tl", "2b", 0, 0.2354, 0.5], ["Fe", "4c", 0.1925, 0.5398, 0.5101], ["Fe", "4c", 0.1948, 0.703, 0.9961], ["Br", "4c", 0.1046, 0.8273, 0.8099], ["Br", "4c", 0.1244, 0.4078, 0.3281], ["Br", "4c", 0.1273, 0.2071, 0.9556], ["Br", "4c", 0.1333, 0.0329, 0.4619], ["Br", "4c", 0.1335, 0.6843, 0.342], ["Br", "4c", 0.1401, 0.5403, 0.8408]], "relaxed_in": "r²SCAN+U+rVV10 (U = 2.5 eV on Fe)", "starting_structure": "a calculated one from the Alexandria database"}, "ground_state": {"method": "r²SCAN+U+rVV10", "program": "dft", "energy_above_hull_meV_per_atom": 94}, "notes_on_the_results": {"notes": ["By their coarse meshes of k-points, the list's energies can be several meV off.", "The crystal's relaxation began in space group C2/c with 18 atoms in the primitive cell, and didn't keep that symmetry.", "Spins are opposed in all of the Fe1–Fe2 pairs at 3.93 Å and in all at 4.09 Å. The spins form alternating (101) layers, 2.8 Å apart.", "This is the lowest state found from 19 collinear starts. The list's distances and energies, per Fe, are from rougher runs with fewer k-points, on the structure relaxed from parallel spins. With the two compared states relaxed and with the full k-points, this state lies 23 meV per Fe below parallel spins. The list leaves out further states, from −18.4 up.", "The electrons with a U may settle in several states, and this is the lowest that a search found in this cell. The orbitals with a U have less symmetry than the starting structure, and the atoms were free to follow. A run that starts from free atoms' orbitals, with high parallel spins, ends instead in a metal. That lies 8 meV per atom above the lowest state that a search of the orbitals finds, with both on a starting guess that a learned potential had relaxed and DFT hadn't."]}}